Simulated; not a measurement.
{"formula": "K3Cu2Br2Cl5", "space_group": "I4/mmm", "property": "magnetocrystalline anisotropy and orbital moments", "method": {"name": "r²SCAN with spin–orbit coupling, by second variation with a local stand-in for r²SCAN's exchange–correlation kernel in the spins' response", "program": "dft", "known_error": "On 20 ferromagnetic metals in our tests, given their measured structures and orders, it had the measured easy direction for 15 and the anisotropy constant within a factor of two for 10, but another order can reverse its sign."}, "notes": ["These values belong to the calculated collinear order, which may well not be the real one, and another order would have others.", "The finest k-mesh has 1,152 points, with 164 empty bands and a smearing of 0.1 eV.", "In the calculated order, spins are opposed in all of the Cu–Cu pairs at 4.74 Å and in none at 4.86 Å. The real crystal's pattern can be another.", "An element's sites are numbered as they come in the structure.", "The remaining notes are on the crystal's structure and ground state.", "r²SCAN+U+rVV10 can choose the wrong magnetic order, or give one to a crystal that really has none."], "caution": "The crystal's structure or ground state is in some doubt; see the notes after the results.", "values": {"anisotropy_constant_MJ_per_m3": null}, "structure": {"cell": {"a": 4.86, "c": 25.029}, "sites": [["K", "2a", 0, 0, 0], ["K", "4e", 0, 0, 0.1744], ["Cu", "4e", 0, 0, 0.4053], ["Br", "4e", 0, 0, 0.3058], ["Cl", "2b", 0, 0, 0.5], ["Cl", "8g", 0, 0.5, 0.0915]], "relaxed_in": "r²SCAN+U+rVV10 (U = 3 eV on Cu)", "starting_structure": "a calculated one from the Alexandria database"}, "ground_state": {"method": "r²SCAN+U+rVV10", "program": "dft", "energy_above_hull_meV_per_atom": 30, "magnetic_order": "antiferromagnetic"}, "notes_on_the_results": {"notes": ["None of the figures below is given as a value, since it is an oxide or a halide that comes out as a metal, which is often false and then spoils the anisotropy.", "Spin–orbit coupling is added to the collinear state by second variation. In r²SCAN the spin moments within atomic spheres are Cu ±0.35, Br ±0.06, Cl2 ±0.05 μB. This calculation leaves out the U, so its moments and gap differ from the ground state's.", "The easy axis comes out as c. Spins at right angles to it, along a, cost 0.052 meV per magnetic atom more, so K = 0.056 MJ/m³, to within about 0.018 from the k-points and their smearing.", "Orbital moments within atomic spheres, in second variation, with the spins along c and then along a, and positive where parallel to the atom's spin: Cu 0.024 and 0.032; Br 0.000 and 0.008 μB.", "The remaining notes are on the crystal's structure and ground state.", "The crystal comes out as a metal with its U, which suits insulators: a U favours moments, and an order of charges or orbitals that would open a gap can be missed."]}, "run_times": {"this_property": ["r²SCAN single point with force-theorem magnetic anisotropy, 2 runs (12 atoms, 144 k-points, spin-polarised): 1.8 min and 8.2 min (1,152-point k-mesh for the non-self-consistent bands) on 16 vCPUs (Intel Xeon).", "pymatgen, Ewald sums of magnetic dipoles: 1 s on 4 vCPUs (Intel Xeon).", "Together these used 2.7 vCPU-hours."]}}